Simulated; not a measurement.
{"material": "amorphous Ta₀.₈Zr₀.₂O₂.₄ on GaN", "family": "amorphous insulators on GaN and silicon carbide", "design": {"channel": "GaN", "host": "Ta", "guest": "Zr", "share": 0.2, "nitrogen": 0}, "what": "one periodic stack of amorphous Ta₀.₈Zr₀.₂O₂.₄ and GaN(0001), with two interfaces", "formula": "Ga120Ta24Zr6H18N120O81", "method": "Quenched from the melt with the learned potential PET-MAD, and partly relaxed in r²SCAN with the channel's inner planes held. The barriers use this stack's line-up, HSE06 edges for the channel, and dielectric-dependent PBE0 edges for the vibrating glass. The channel is two mirrored halves, whose backs are capped with hydrogen and face each other across a gap.", "check_against_measurements": {"summary": "Barriers for holes were compared with 18 photoemission values from three groups, mostly of simple oxides on GaN. A change of insulator within one group's values was 0.63 eV off, against 1.03 eV for predicting no change, but among the metal oxides alone it was hardly better than predicting no change. Barriers for electrons failed the same check (1.6 eV off, no better than no change), and oxynitrides, the interface's own dipole and the other properties are unchecked.", "properties": {"barrier for holes": {"bar": "missed, with an error in a change of 0.63 eV, where 0.5 was allowed and predicting no change gives 1.03", "least_change_taken_as_resolved": "0.65 eV"}}, "failed": {"barrier for electrons": "an error in a change of 1.63 eV, against a bar of 0.50 and 1.60 for predicting no change"}}, "known_limit": "Against 12 measured cases on GaN and SiC, ten of this method's conduction edges were within about 0.8 eV, as often high as low. MgO's was about 3 eV too low, and that of an oxide of Al and Ti 1.5 eV too high. So a change in the barrier for electrons between insulators was no better than predicting none.", "caveats": ["By our own rule, a cell is partly crystallised if its cations' strongest Bragg peak is over half a perfect crystal's. Glassy ones have 0.15 to 0.4 of it, and some lie between.", "The hybrid's gaps of these glasses can miss those of real films by about 2 eV either way. Silica's is 9.9 eV against a measured 8.9 (Afanas'ev and Stesmans, 2000), and MgO's barriers on GaN are 2.3 eV for holes and 0.1 for electrons, against a measured 1.2 and 2.8 (Supardan and colleagues, 2019)."], "against_photoemission": "This very pair wasn't compared. In the check's Ta₂O₅ on GaN, the insulator's conduction edge over the channel's valence edge is 0.78 eV above one group's measured value, and the barrier for holes is 0.44 eV above one group's measured value. This design may miss by another amount.", "quench_ps": 13.8, "partly_crystallised": false, "strongest_bragg_peak_of_the_cations": 0.242, "barriers_ev": {"electrons": 1.239, "holes": 1.168}, "r2scan_gap_at_one_k_point_ev": 2.379, "largest_force_left_ev_angstrom": 0.188, "structure_from_learned_potential": {"lattice_angstrom": [[9.567, 5.524, 0.0], [-9.567, 5.524, 0.0], [0.0, 0.0, 46.536]], "sites_fractional": [["Ga", 0.0022, 0.5066, 0.6017], ["Ga", 0.1658, 0.8353, 0.6001], ["Ga", 0.0004, 0.9981, 0.6031], ["Ga", 0.1666, 0.3347, 0.6015], ["Ga", 0.3332, 0.6676, 0.6034], ["Ga", 0.3354, 0.1691, 0.6036], ["Ga", 0.4994, 0.5015, 0.6022], ["Ga", 0.6691, 0.8327, 0.6037], ["Ga", 0.5024, 0.0033, 0.6029], ["Ga", 0.6716, 0.338, 0.6048], ["Ga", 0.8313, 0.6616, 0.6002], ["Ga", 0.841, 0.1726, 0.6041], ["N", 0.1702, 0.6702, 0.5882], ["N", 0.3361, 0.0044, 0.5888], ["N", 0.1656, 0.1651, 0.5895], ["N", 0.3328, 0.5028, 0.5887], ["N", 0.5034, 0.8348, 0.5903], ["N", 0.504, 0.3351, 0.5898], ["N", 0.6656, 0.6668, 0.5886], ["N", 0.8345, 0.0019, 0.5902], ["N", 0.6709, 0.1696, 0.5911], ["N", 0.8328, 0.498, 0.5876], ["N", 0.9978, 0.8319, 0.5882], ["N", 0.0027, 0.3393, 0.5887], ["Ga", 0.1673, 0.6666, 0.5467], ["Ga", 0.3342, 0.0014, 0.547], ["Ga", 0.1666, 0.1661, 0.5473], ["Ga", 0.3333, 0.5008, 0.547], ["Ga", 0.5005, 0.8333, 0.5477], ["Ga", 0.5011, 0.3335, 0.5477], ["Ga", 0.666, 0.6667, 0.5469], ["Ga", 0.8334, 0.0003, 0.5478], ["Ga", 0.6677, 0.1677, 0.5481], ["Ga", 0.8329, 0.499, 0.5465], ["Ga", 0.9997, 0.8334, 0.5465], ["Ga", 0.0002, 0.3341, 0.547], ["N", 0.0, 0.5, 0.5334], ["N", 0.1667, 0.8333, 0.5334], ["N", 0.0, 0.0, 0.5334], ["N", 0.1667, 0.3333, 0.5334], ["N", 0.3333, 0.6667, 0.5334], ["N", 0.3333, 0.1667, 0.5334], ["N", 0.5, 0.5, 0.5334], ["N", 0.6667, 0.8333, 0.5334], ["N", 0.5, 0.0, 0.5334], ["N", 0.6667, 0.3333, 0.5334], ["N", 0.8333, 0.6667, 0.5334], ["N", 0.8333, 0.1667, 0.5334], ["Ga", 0.0, 0.5, 0.4913], ["Ga", 0.1667, 0.8333, 0.4913], ["Ga", 0.0, 0.0, 0.4913], ["Ga", 0.1667, 0.3333, 0.4913], ["Ga", 0.3333, 0.6667, 0.4913], ["Ga", 0.3333, 0.1667, 0.4913], ["Ga", 0.5, 0.5, 0.4913], ["Ga", 0.6667, 0.8333, 0.4913], ["Ga", 0.5, 0.0, 0.4913], ["Ga", 0.6667, 0.3333, 0.4913], ["Ga", 0.8333, 0.6667, 0.4913], ["Ga", 0.8333, 0.1667, 0.4913], ["N", 0.1667, 0.6667, 0.4776], ["N", 0.3333, 1.0, 0.4776], ["N", 0.1667, 0.1667, 0.4776], ["N", 0.3333, 0.5, 0.4776], ["N", 0.5, 0.8333, 0.4776], ["N", 0.5, 0.3333, 0.4776], ["N", 0.6667, 0.6667, 0.4776], ["N", 0.8333, 1.0, 0.4776], ["N", 0.6667, 0.1667, 0.4776], ["N", 0.8333, 0.5, 0.4776], ["N", 0.0, 0.8333, 0.4776], ["N", 1.0, 0.3333, 0.4776], ["Ga", 0.1667, 0.6667, 0.4355], ["Ga", 0.3333, 1.0, 0.4355], ["Ga", 0.1667, 0.1667, 0.4355], ["Ga", 0.3333, 0.5, 0.4355], ["Ga", 0.5, 0.8333, 0.4355], ["Ga", 0.5, 0.3333, 0.4355], ["Ga", 0.6667, 0.6667, 0.4355], ["Ga", 0.8333, 1.0, 0.4355], ["Ga", 0.6667, 0.1667, 0.4355], ["Ga", 0.8333, 0.5, 0.4355], ["Ga", 0.0, 0.8333, 0.4355], ["Ga", 1.0, 0.3333, 0.4355], ["N", 0.0, 0.5, 0.4217], ["N", 0.1667, 0.8333, 0.4217], ["N", 0.0, 0.0, 0.4217], ["N", 0.1667, 0.3333, 0.4217], ["N", 0.3333, 0.6667, 0.4217], ["N", 0.3333, 0.1667, 0.4217], ["N", 0.5, 0.5, 0.4217], ["N", 0.6667, 0.8333, 0.4217], ["N", 0.5, 0.0, 0.4217], ["N", 0.6667, 0.3333, 0.4217], ["N", 0.8333, 0.6667, 0.4217], ["N", 0.8333, 0.1667, 0.4217], ["Ga", 0.0, 0.5, 0.3797], ["Ga", 0.1667, 0.8333, 0.3797], ["Ga", 0.0, 0.0, 0.3797], ["Ga", 0.1667, 0.3333, 0.3797], ["Ga", 0.3333, 0.6667, 0.3797], ["Ga", 0.3333, 0.1667, 0.3797], ["Ga", 0.5, 0.5, 0.3797], ["Ga", 0.6667, 0.8333, 0.3797], ["Ga", 0.5, 0.0, 0.3797], ["Ga", 0.6667, 0.3333, 0.3797], ["Ga", 0.8333, 0.6667, 0.3797], ["Ga", 0.8333, 0.1667, 0.3797], ["N", 0.1667, 0.6667, 0.3659], ["N", 0.3333, 1.0, 0.3659], ["N", 0.1667, 0.1667, 0.3659], ["N", 0.3333, 0.5, 0.3659], ["N", 0.5, 0.8333, 0.3659], ["N", 0.5, 0.3333, 0.3659], ["N", 0.6667, 0.6667, 0.3659], ["N", 0.8333, 1.0, 0.3659], ["N", 0.6667, 0.1667, 0.3659], ["N", 0.8333, 0.5, 0.3659], ["N", 0.0, 0.8333, 0.3659], ["N", 1.0, 0.3333, 0.3659], ["H", 0.3333, 1.0, 0.344], ["H", 0.1667, 0.1667, 0.344], ["H", 0.3333, 0.5, 0.344], ["H", 0.5, 0.8333, 0.344], ["H", 0.6667, 0.6667, 0.344], ["H", 0.6667, 0.1667, 0.344], ["H", 0.8333, 0.5, 0.344], ["H", 0.0, 0.8333, 0.344], ["H", 1.0, 0.3333, 0.344], ["Ga", 0.0041, 0.5, 0.0001], ["Ga", 0.1656, 0.8324, 0.0007], ["Ga", 0.0007, 0.9981, 0.002], ["Ga", 0.166, 0.3308, 0.0013], ["Ga", 0.3356, 0.6666, 0.0019], ["Ga", 0.3326, 0.1632, 0.9961], ["Ga", 0.5012, 0.5012, 0.002], ["Ga", 0.67, 0.832, 0.002], ["Ga", 0.4995, 0.9972, 0.0009], ["Ga", 0.6722, 0.3378, 0.9961], ["Ga", 0.8346, 0.6687, 0.0021], ["Ga", 0.8291, 0.1599, 0.9981], ["N", 0.1678, 0.6669, 0.0143], ["N", 0.3327, 0.0009, 0.0132], ["N", 0.1711, 0.1655, 0.0138], ["N", 0.3317, 0.4974, 0.0144], ["N", 0.5037, 0.8332, 0.015], ["N", 0.5007, 0.33, 0.0111], ["N", 0.6676, 0.6653, 0.0158], ["N", 0.8354, 0.0008, 0.0146], ["N", 0.6668, 0.1692, 0.012], ["N", 0.8362, 0.4999, 0.0129], ["N", 0.0014, 0.8336, 0.0155], ["N", 0.9959, 0.3283, 0.0129], ["Ga", 0.1665, 0.6668, 0.056], ["Ga", 0.333, 0.0008, 0.0552], ["Ga", 0.1683, 0.1664, 0.0555], ["Ga", 0.333, 0.4996, 0.0562], ["Ga", 0.5008, 0.8336, 0.0563], ["Ga", 0.5001, 0.3315, 0.0544], ["Ga", 0.6671, 0.6669, 0.0568], ["Ga", 0.8338, 0.0007, 0.056], ["Ga", 0.6673, 0.1678, 0.0547], ["Ga", 0.8334, 0.4993, 0.0552], ["Ga", 0.0004, 0.8335, 0.0565], ["Ga", 0.9988, 0.332, 0.0553], ["N", 0.0, 0.5, 0.0696], ["N", 0.1667, 0.8333, 0.0696], ["N", 0.0, 0.0, 0.0696], ["N", 0.1667, 0.3333, 0.0696], ["N", 0.3333, 0.6667, 0.0696], ["N", 0.3333, 0.1667, 0.0696], ["N", 0.5, 0.5, 0.0696], ["N", 0.6667, 0.8333, 0.0696], ["N", 0.5, 0.0, 0.0696], ["N", 0.6667, 0.3333, 0.0696], ["N", 0.8333, 0.6667, 0.0696], ["N", 0.8333, 0.1667, 0.0696], ["Ga", 0.0, 0.5, 0.1116], ["Ga", 0.1667, 0.8333, 0.1116], ["Ga", 0.0, 0.0, 0.1116], ["Ga", 0.1667, 0.3333, 0.1116], ["Ga", 0.3333, 0.6667, 0.1116], ["Ga", 0.3333, 0.1667, 0.1116], ["Ga", 0.5, 0.5, 0.1116], ["Ga", 0.6667, 0.8333, 0.1116], ["Ga", 0.5, 0.0, 0.1116], ["Ga", 0.6667, 0.3333, 0.1116], ["Ga", 0.8333, 0.6667, 0.1116], ["Ga", 0.8333, 0.1667, 0.1116], ["N", 0.1667, 0.6667, 0.1254], ["N", 0.3333, 1.0, 0.1254], ["N", 0.1667, 0.1667, 0.1254], ["N", 0.3333, 0.5, 0.1254], ["N", 0.5, 0.8333, 0.1254], ["N", 0.5, 0.3333, 0.1254], ["N", 0.6667, 0.6667, 0.1254], ["N", 0.8333, 1.0, 0.1254], ["N", 0.6667, 0.1667, 0.1254], ["N", 0.8333, 0.5, 0.1254], ["N", 0.0, 0.8333, 0.1254], ["N", 1.0, 0.3333, 0.1254], ["Ga", 0.1667, 0.6667, 0.1674], ["Ga", 0.3333, 1.0, 0.1674], ["Ga", 0.1667, 0.1667, 0.1674], ["Ga", 0.3333, 0.5, 0.1674], ["Ga", 0.5, 0.8333, 0.1674], ["Ga", 0.5, 0.3333, 0.1674], ["Ga", 0.6667, 0.6667, 0.1674], ["Ga", 0.8333, 1.0, 0.1674], ["Ga", 0.6667, 0.1667, 0.1674], ["Ga", 0.8333, 0.5, 0.1674], ["Ga", 0.0, 0.8333, 0.1674], ["Ga", 1.0, 0.3333, 0.1674], ["N", 0.0, 0.5, 0.1812], ["N", 0.1667, 0.8333, 0.1812], ["N", 0.0, 0.0, 0.1812], ["N", 0.1667, 0.3333, 0.1812], ["N", 0.3333, 0.6667, 0.1812], ["N", 0.3333, 0.1667, 0.1812], ["N", 0.5, 0.5, 0.1812], ["N", 0.6667, 0.8333, 0.1812], ["N", 0.5, 0.0, 0.1812], ["N", 0.6667, 0.3333, 0.1812], ["N", 0.8333, 0.6667, 0.1812], ["N", 0.8333, 0.1667, 0.1812], ["Ga", 0.0, 0.5, 0.2232], ["Ga", 0.1667, 0.8333, 0.2232], ["Ga", 0.0, 0.0, 0.2232], ["Ga", 0.1667, 0.3333, 0.2232], ["Ga", 0.3333, 0.6667, 0.2232], ["Ga", 0.3333, 0.1667, 0.2232], ["Ga", 0.5, 0.5, 0.2232], ["Ga", 0.6667, 0.8333, 0.2232], ["Ga", 0.5, 0.0, 0.2232], ["Ga", 0.6667, 0.3333, 0.2232], ["Ga", 0.8333, 0.6667, 0.2232], ["Ga", 0.8333, 0.1667, 0.2232], ["N", 0.1667, 0.6667, 0.237], ["N", 0.3333, 1.0, 0.237], ["N", 0.1667, 0.1667, 0.237], ["N", 0.3333, 0.5, 0.237], ["N", 0.5, 0.8333, 0.237], ["N", 0.5, 0.3333, 0.237], ["N", 0.6667, 0.6667, 0.237], ["N", 0.8333, 1.0, 0.237], ["N", 0.6667, 0.1667, 0.237], ["N", 0.8333, 0.5, 0.237], ["N", 0.0, 0.8333, 0.237], ["N", 1.0, 0.3333, 0.237], ["H", 0.3333, 1.0, 0.2589], ["H", 0.1667, 0.1667, 0.2589], ["H", 0.3333, 0.5, 0.2589], ["H", 0.5, 0.8333, 0.2589], ["H", 0.6667, 0.6667, 0.2589], ["H", 0.6667, 0.1667, 0.2589], ["H", 0.8333, 0.5, 0.2589], ["H", 0.0, 0.8333, 0.2589], ["H", 1.0, 0.3333, 0.2589], ["O", 0.5635, 0.8301, 0.9228], ["O", 0.964, 0.1243, 0.9175], ["O", 0.1565, 0.3001, 0.9623], ["O", 0.2883, 0.8582, 0.698], ["Ta", 0.1257, 0.1616, 0.9366], ["O", 0.6843, 0.6444, 0.8084], ["Ta", 0.6753, 0.2507, 0.7325], ["Zr", 0.1195, 0.0598, 0.7749], ["O", 0.6958, 0.8153, 0.6433], ["O", 0.8172, 0.645, 0.6402], ["O", 0.8246, 0.8374, 0.9185], ["Ta", 0.0275, 0.2892, 0.6715], ["O", 0.8908, 0.669, 0.6894], ["O", 0.8806, 0.6012, 0.7538], ["O", 0.1521, 0.4358, 0.9049], ["O", 0.1536, 0.7667, 0.8577], ["Ta", 0.6779, 0.2421, 0.8058], ["O", 0.9469, 0.8828, 0.793], ["O", 0.4679, 0.9662, 0.9627], ["Zr", 0.6914, 0.5186, 0.7741], ["O", 0.7463, 0.9107, 0.826], ["Ta", 0.0287, 0.2708, 0.83], ["O", 0.3288, 0.7846, 0.8116], ["O", 0.6958, 0.8313, 0.9628], ["O", 0.3064, 0.0892, 0.8717], ["O", 0.3504, 0.8626, 0.754], ["Ta", 0.7774, 0.9816, 0.9311], ["O", 0.7244, 0.708, 0.7542], ["O", 0.8708, 0.9879, 0.7555], ["O", 0.2683, 0.1182, 0.702], ["Ta", 0.9917, 0.8083, 0.9376], ["O", 0.345, 0.6798, 0.9631], ["O", 0.7355, 0.3533, 0.7683], ["O", 0.7323, 0.9839, 0.8898], ["Zr", 0.9033, 0.7511, 0.7304], ["O", 0.0741, 0.1843, 0.8025], ["O", 0.9741, 0.6533, 0.9169], ["O", 0.5159, 0.4041, 0.7545], ["O", 0.8427, 0.2533, 0.8178], ["Ta", 0.8043, 0.0087, 0.7205], ["O", 0.9689, 0.4101, 0.6844], ["O", 0.7902, 0.1085, 0.9594], ["O", 0.3157, 0.1543, 0.9544], ["O", 0.0947, 0.4856, 0.8262], ["O", 0.9941, 0.5437, 0.6399], ["Ta", 0.7565, 0.8276, 0.7896], ["Ta", 0.3974, 0.8206, 0.9358], ["O", 0.3709, 0.5705, 0.7396], ["Ta", 0.7184, 0.4081, 0.9169], ["O", 0.3364, 0.6181, 0.8626], ["Ta", 0.3501, 0.3446, 0.6638], ["Ta", 0.2961, 0.0046, 0.7241], ["O", 0.0375, 0.5004, 0.961], ["O", 0.7858, 0.1708, 0.7283], ["O", 0.3794, 0.9663, 0.9127], ["O", 0.5901, 0.1075, 0.7743], ["Zr", 0.4637, 0.7728, 0.7451], ["O", 0.1355, 0.8247, 0.9615], ["Ta", 0.0611, 0.529, 0.9225], ["Ta", 0.2273, 0.6586, 0.8399], ["O", 0.5408, 0.2541, 0.9088], ["Ta", 0.8544, 0.4923, 0.6677], ["O", 0.0935, 0.9117, 0.7396], ["Ta", 0.1666, 0.9437, 0.8519], ["Ta", 0.3071, 0.4394, 0.8852], ["O", 0.2295, 0.698, 0.9143], ["Ta", 0.3206, 0.8457, 0.6585], ["O", 0.7317, 0.4641, 0.8726], ["O", 0.6103, 0.8907, 0.7158], ["O", 0.7224, 0.7181, 0.8639], ["O", 0.1779, 0.8495, 0.6398], ["O", 0.5198, 0.1089, 0.825], ["O", 0.8277, 0.8579, 0.7005], ["O", 0.0095, 0.9985, 0.9619], ["O", 0.6867, 0.5599, 0.9184], ["O", 0.7406, 0.3838, 0.7041], ["O", 0.274, 0.2683, 0.9072], ["Ta", 0.6511, 0.5346, 0.8487], ["O", 0.7039, 0.3706, 0.9566], ["O", 0.4989, 0.1192, 0.7203], ["O", 0.1863, 0.225, 0.7504], ["O", 0.4803, 0.9918, 0.6428], ["O", 0.4702, 0.4504, 0.8606], ["O", 0.8466, 0.701, 0.9635], ["O", 0.1327, 0.9893, 0.9165], ["O", 0.9967, 0.9254, 0.8604], ["Zr", 0.3929, 0.9793, 0.7911], ["O", 0.5238, 0.5432, 0.9639], ["O", 0.3173, 0.0785, 0.7651], ["O", 0.9479, 0.1276, 0.6945], ["O", 0.9357, 0.1263, 0.8553], ["O", 0.8775, 0.389, 0.9088], ["O", 0.2132, 0.3526, 0.6921], ["O", 0.4517, 0.5716, 0.9101], ["O", 0.4686, 0.4947, 0.641], ["O", 0.6629, 0.4088, 0.8156], ["O", 0.5903, 0.8336, 0.7777], ["Ta", 0.817, 0.9244, 0.863], ["O", 0.2149, 0.9889, 0.8137], ["O", 0.7096, 0.3674, 0.6442], ["Zr", 0.3477, 0.3826, 0.7309], ["Ta", 0.611, 0.6623, 0.9342], ["O", 0.3233, 0.6915, 0.6433], ["O", 0.4658, 0.3963, 0.6956], ["O", 0.3397, 0.1956, 0.6427], ["O", 0.1744, 0.3344, 0.6412], ["Ta", 0.3509, 0.113, 0.9137], ["Ta", 0.8395, 0.805, 0.6611], ["O", 0.8949, 0.2025, 0.642], ["O", 0.9838, 0.9533, 0.6427], ["O", 0.1943, 0.3407, 0.8525]]}, "structure_after_r2scan": {"lattice_angstrom": [[9.567, 5.524, 0.0], [-9.567, 5.524, 0.0], [0.0, 0.0, 46.536]], "sites_fractional": [["Ga", 0.0016, 0.5054, 0.6018], ["Ga", 0.1659, 0.8339, 0.6007], ["Ga", 0.0003, 0.9972, 0.6033], ["Ga", 0.1647, 0.3318, 0.6018], ["Ga", 0.3328, 0.6664, 0.6035], ["Ga", 0.3343, 0.1669, 0.6033], ["Ga", 0.4968, 0.4976, 0.6034], ["Ga", 0.6684, 0.8311, 0.6038], ["Ga", 0.5018, 0.0019, 0.6029], ["Ga", 0.6708, 0.3366, 0.6043], ["Ga", 0.8304, 0.6606, 0.6004], ["Ga", 0.8392, 0.171, 0.6037], ["N", 0.1698, 0.669, 0.5882], ["N", 0.3355, 0.0023, 0.5887], ["N", 0.165, 0.1635, 0.5892], ["N", 0.3319, 0.5007, 0.5892], ["N", 0.503, 0.8336, 0.5902], ["N", 0.503, 0.3337, 0.5898], ["N", 0.6632, 0.6636, 0.589], ["N", 0.8342, 0.0004, 0.5902], ["N", 0.6695, 0.1683, 0.5907], ["N", 0.8327, 0.4977, 0.5876], ["N", 0.9978, 0.8309, 0.5885], ["N", 0.002, 0.3381, 0.5886], ["Ga", 0.1672, 0.6666, 0.5468], ["Ga", 0.3341, 0.001, 0.5471], ["Ga", 0.1664, 0.1659, 0.5473], ["Ga", 0.3333, 0.5005, 0.5473], ["Ga", 0.5005, 0.8332, 0.5478], ["Ga", 0.501, 0.3336, 0.5477], ["Ga", 0.6655, 0.6661, 0.5472], ["Ga", 0.8334, 0.0001, 0.5478], ["Ga", 0.6673, 0.1674, 0.5479], ["Ga", 0.833, 0.4991, 0.5465], ["Ga", 0.9997, 0.8333, 0.5467], ["Ga", 0.0003, 0.3342, 0.5471], ["N", 0.0, 0.5, 0.5334], ["N", 0.1667, 0.8333, 0.5334], ["N", 0.0, 0.0, 0.5334], ["N", 0.1667, 0.3333, 0.5334], ["N", 0.3333, 0.6667, 0.5334], ["N", 0.3333, 0.1667, 0.5334], ["N", 0.5, 0.5, 0.5334], ["N", 0.6667, 0.8333, 0.5334], ["N", 0.5, 0.0, 0.5334], ["N", 0.6667, 0.3333, 0.5334], ["N", 0.8333, 0.6667, 0.5334], ["N", 0.8333, 0.1667, 0.5334], ["Ga", 0.0, 0.5, 0.4913], ["Ga", 0.1667, 0.8333, 0.4913], ["Ga", 0.0, 0.0, 0.4913], ["Ga", 0.1667, 0.3333, 0.4913], ["Ga", 0.3333, 0.6667, 0.4913], ["Ga", 0.3333, 0.1667, 0.4913], ["Ga", 0.5, 0.5, 0.4913], ["Ga", 0.6667, 0.8333, 0.4913], ["Ga", 0.5, 0.0, 0.4913], ["Ga", 0.6667, 0.3333, 0.4913], ["Ga", 0.8333, 0.6667, 0.4913], ["Ga", 0.8333, 0.1667, 0.4913], ["N", 0.1667, 0.6667, 0.4776], ["N", 0.3333, 1.0, 0.4776], ["N", 0.1667, 0.1667, 0.4776], ["N", 0.3333, 0.5, 0.4776], ["N", 0.5, 0.8333, 0.4776], ["N", 0.5, 0.3333, 0.4776], ["N", 0.6667, 0.6667, 0.4776], ["N", 0.8333, 1.0, 0.4776], ["N", 0.6667, 0.1667, 0.4776], ["N", 0.8333, 0.5, 0.4776], ["N", 0.0, 0.8333, 0.4776], ["N", 1.0, 0.3333, 0.4776], ["Ga", 0.1667, 0.6667, 0.4355], ["Ga", 0.3333, 1.0, 0.4355], ["Ga", 0.1667, 0.1667, 0.4355], ["Ga", 0.3333, 0.5, 0.4355], ["Ga", 0.5, 0.8333, 0.4355], ["Ga", 0.5, 0.3333, 0.4355], ["Ga", 0.6667, 0.6667, 0.4355], ["Ga", 0.8333, 1.0, 0.4355], ["Ga", 0.6667, 0.1667, 0.4355], ["Ga", 0.8333, 0.5, 0.4355], ["Ga", 0.0, 0.8333, 0.4355], ["Ga", 1.0, 0.3333, 0.4355], ["N", 0.0, 0.5, 0.4217], ["N", 0.1667, 0.8333, 0.4217], ["N", 0.0, 0.0, 0.4217], ["N", 0.1667, 0.3333, 0.4217], ["N", 0.3333, 0.6667, 0.4217], ["N", 0.3333, 0.1667, 0.4217], ["N", 0.5, 0.5, 0.4217], ["N", 0.6667, 0.8333, 0.4217], ["N", 0.5, 0.0, 0.4217], ["N", 0.6667, 0.3333, 0.4217], ["N", 0.8333, 0.6667, 0.4217], ["N", 0.8333, 0.1667, 0.4217], ["Ga", 0.0, 0.5, 0.3797], ["Ga", 0.1667, 0.8333, 0.3797], ["Ga", 0.0, 0.0, 0.3797], ["Ga", 0.1667, 0.3333, 0.3797], ["Ga", 0.3333, 0.6667, 0.3797], ["Ga", 0.3333, 0.1667, 0.3797], ["Ga", 0.5, 0.5, 0.3797], ["Ga", 0.6667, 0.8333, 0.3797], ["Ga", 0.5, 0.0, 0.3797], ["Ga", 0.6667, 0.3333, 0.3797], ["Ga", 0.8333, 0.6667, 0.3797], ["Ga", 0.8333, 0.1667, 0.3797], ["N", 0.1667, 0.6667, 0.3659], ["N", 0.3333, 1.0, 0.3659], ["N", 0.1667, 0.1667, 0.3659], ["N", 0.3333, 0.5, 0.3659], ["N", 0.5, 0.8333, 0.3659], ["N", 0.5, 0.3333, 0.3659], ["N", 0.6667, 0.6667, 0.3659], ["N", 0.8333, 1.0, 0.3659], ["N", 0.6667, 0.1667, 0.3659], ["N", 0.8333, 0.5, 0.3659], ["N", 0.0, 0.8333, 0.3659], ["N", 1.0, 0.3333, 0.3659], ["H", 0.3333, 1.0, 0.344], ["H", 0.1667, 0.1667, 0.344], ["H", 0.3333, 0.5, 0.344], ["H", 0.5, 0.8333, 0.344], ["H", 0.6667, 0.6667, 0.344], ["H", 0.6667, 0.1667, 0.344], ["H", 0.8333, 0.5, 0.344], ["H", 0.0, 0.8333, 0.344], ["H", 1.0, 0.3333, 0.344], ["Ga", 0.0026, 0.5002, 0.0003], ["Ga", 0.1639, 0.8331, 0.0005], ["Ga", 0.0002, 0.9994, 0.002], ["Ga", 0.1645, 0.3314, 0.001], ["Ga", 0.3344, 0.6676, 0.0015], ["Ga", 0.3313, 0.1643, 0.9958], ["Ga", 0.4995, 0.5016, 0.002], ["Ga", 0.6683, 0.8326, 0.002], ["Ga", 0.4978, 0.9982, 0.0008], ["Ga", 0.6711, 0.3393, 0.9958], ["Ga", 0.8337, 0.6698, 0.0025], ["Ga", 0.8275, 0.1602, 0.9978], ["N", 0.1667, 0.6678, 0.0142], ["N", 0.331, 0.0018, 0.0131], ["N", 0.1705, 0.1667, 0.0136], ["N", 0.3302, 0.4984, 0.0143], ["N", 0.5022, 0.8341, 0.0148], ["N", 0.4998, 0.3308, 0.011], ["N", 0.666, 0.666, 0.0157], ["N", 0.8343, 0.0011, 0.0144], ["N", 0.6658, 0.1703, 0.0118], ["N", 0.8349, 0.5005, 0.0129], ["N", 0.0011, 0.835, 0.0156], ["N", 0.9946, 0.3284, 0.0129], ["Ga", 0.1665, 0.6671, 0.0559], ["Ga", 0.3326, 0.0009, 0.0552], ["Ga", 0.1683, 0.1667, 0.0555], ["Ga", 0.3327, 0.4998, 0.0561], ["Ga", 0.5004, 0.8337, 0.0562], ["Ga", 0.4999, 0.3315, 0.0544], ["Ga", 0.6668, 0.667, 0.0568], ["Ga", 0.8337, 0.0008, 0.056], ["Ga", 0.6671, 0.168, 0.0546], ["Ga", 0.8331, 0.4993, 0.0553], ["Ga", 0.0005, 0.8338, 0.0566], ["Ga", 0.9986, 0.332, 0.0553], ["N", 0.0, 0.5, 0.0696], ["N", 0.1667, 0.8333, 0.0696], ["N", 0.0, 0.0, 0.0696], ["N", 0.1667, 0.3333, 0.0696], ["N", 0.3333, 0.6667, 0.0696], ["N", 0.3333, 0.1667, 0.0696], ["N", 0.5, 0.5, 0.0696], ["N", 0.6667, 0.8333, 0.0696], ["N", 0.5, 0.0, 0.0696], ["N", 0.6667, 0.3333, 0.0696], ["N", 0.8333, 0.6667, 0.0696], ["N", 0.8333, 0.1667, 0.0696], ["Ga", 0.0, 0.5, 0.1116], ["Ga", 0.1667, 0.8333, 0.1116], ["Ga", 0.0, 0.0, 0.1116], ["Ga", 0.1667, 0.3333, 0.1116], ["Ga", 0.3333, 0.6667, 0.1116], ["Ga", 0.3333, 0.1667, 0.1116], ["Ga", 0.5, 0.5, 0.1116], ["Ga", 0.6667, 0.8333, 0.1116], ["Ga", 0.5, 0.0, 0.1116], ["Ga", 0.6667, 0.3333, 0.1116], ["Ga", 0.8333, 0.6667, 0.1116], ["Ga", 0.8333, 0.1667, 0.1116], ["N", 0.1667, 0.6667, 0.1254], ["N", 0.3333, 1.0, 0.1254], ["N", 0.1667, 0.1667, 0.1254], ["N", 0.3333, 0.5, 0.1254], ["N", 0.5, 0.8333, 0.1254], ["N", 0.5, 0.3333, 0.1254], ["N", 0.6667, 0.6667, 0.1254], ["N", 0.8333, 1.0, 0.1254], ["N", 0.6667, 0.1667, 0.1254], ["N", 0.8333, 0.5, 0.1254], ["N", 0.0, 0.8333, 0.1254], ["N", 1.0, 0.3333, 0.1254], ["Ga", 0.1667, 0.6667, 0.1674], ["Ga", 0.3333, 1.0, 0.1674], ["Ga", 0.1667, 0.1667, 0.1674], ["Ga", 0.3333, 0.5, 0.1674], ["Ga", 0.5, 0.8333, 0.1674], ["Ga", 0.5, 0.3333, 0.1674], ["Ga", 0.6667, 0.6667, 0.1674], ["Ga", 0.8333, 1.0, 0.1674], ["Ga", 0.6667, 0.1667, 0.1674], ["Ga", 0.8333, 0.5, 0.1674], ["Ga", 0.0, 0.8333, 0.1674], ["Ga", 1.0, 0.3333, 0.1674], ["N", 0.0, 0.5, 0.1812], ["N", 0.1667, 0.8333, 0.1812], ["N", 0.0, 0.0, 0.1812], ["N", 0.1667, 0.3333, 0.1812], ["N", 0.3333, 0.6667, 0.1812], ["N", 0.3333, 0.1667, 0.1812], ["N", 0.5, 0.5, 0.1812], ["N", 0.6667, 0.8333, 0.1812], ["N", 0.5, 0.0, 0.1812], ["N", 0.6667, 0.3333, 0.1812], ["N", 0.8333, 0.6667, 0.1812], ["N", 0.8333, 0.1667, 0.1812], ["Ga", 0.0, 0.5, 0.2232], ["Ga", 0.1667, 0.8333, 0.2232], ["Ga", 0.0, 0.0, 0.2232], ["Ga", 0.1667, 0.3333, 0.2232], ["Ga", 0.3333, 0.6667, 0.2232], ["Ga", 0.3333, 0.1667, 0.2232], ["Ga", 0.5, 0.5, 0.2232], ["Ga", 0.6667, 0.8333, 0.2232], ["Ga", 0.5, 0.0, 0.2232], ["Ga", 0.6667, 0.3333, 0.2232], ["Ga", 0.8333, 0.6667, 0.2232], ["Ga", 0.8333, 0.1667, 0.2232], ["N", 0.1667, 0.6667, 0.237], ["N", 0.3333, 1.0, 0.237], ["N", 0.1667, 0.1667, 0.237], ["N", 0.3333, 0.5, 0.237], ["N", 0.5, 0.8333, 0.237], ["N", 0.5, 0.3333, 0.237], ["N", 0.6667, 0.6667, 0.237], ["N", 0.8333, 1.0, 0.237], ["N", 0.6667, 0.1667, 0.237], ["N", 0.8333, 0.5, 0.237], ["N", 0.0, 0.8333, 0.237], ["N", 1.0, 0.3333, 0.237], ["H", 0.3333, 1.0, 0.2589], ["H", 0.1667, 0.1667, 0.2589], ["H", 0.3333, 0.5, 0.2589], ["H", 0.5, 0.8333, 0.2589], ["H", 0.6667, 0.6667, 0.2589], ["H", 0.6667, 0.1667, 0.2589], ["H", 0.8333, 0.5, 0.2589], ["H", 0.0, 0.8333, 0.2589], ["H", 1.0, 0.3333, 0.2589], ["O", 0.5555, 0.8331, 0.9223], ["O", 0.9566, 0.1246, 0.9171], ["O", 0.1504, 0.3, 0.9621], ["O", 0.2895, 0.8526, 0.699], ["Ta", 0.1183, 0.1627, 0.936], ["O", 0.6726, 0.6509, 0.8075], ["Ta", 0.6607, 0.254, 0.7296], ["Zr", 0.1151, 0.063, 0.7748], ["O", 0.6937, 0.812, 0.6433], ["O", 0.816, 0.6442, 0.6404], ["O", 0.8207, 0.8409, 0.9196], ["Ta", 0.015, 0.285, 0.6715], ["O", 0.8907, 0.6734, 0.6896], ["O", 0.8663, 0.6, 0.755], ["O", 0.1447, 0.4381, 0.9055], ["O", 0.1381, 0.7677, 0.8573], ["Ta", 0.6658, 0.2444, 0.804], ["O", 0.9274, 0.8911, 0.7871], ["O", 0.4629, 0.9676, 0.9627], ["Zr", 0.6714, 0.5209, 0.7739], ["O", 0.728, 0.9135, 0.8235], ["Ta", 0.0198, 0.2772, 0.8282], ["O", 0.3237, 0.7931, 0.8124], ["O", 0.6841, 0.8301, 0.9626], ["O", 0.2962, 0.0885, 0.8714], ["O", 0.328, 0.8623, 0.7543], ["Ta", 0.7691, 0.9804, 0.9305], ["O", 0.7089, 0.7058, 0.7525], ["O", 0.8205, 0.9889, 0.7547], ["O", 0.2491, 0.0994, 0.6978], ["Ta", 0.9867, 0.8111, 0.9379], ["O", 0.3407, 0.6816, 0.9626], ["O", 0.7017, 0.3483, 0.7661], ["O", 0.7242, 0.9841, 0.8889], ["Zr", 0.8925, 0.7482, 0.7309], ["O", 0.071, 0.1923, 0.8014], ["O", 0.9591, 0.6503, 0.9175], ["O", 0.4868, 0.4153, 0.7572], ["O", 0.8333, 0.2584, 0.8152], ["Ta", 0.7771, 0.002, 0.7176], ["O", 0.9561, 0.4062, 0.6849], ["O", 0.787, 0.1084, 0.9592], ["O", 0.313, 0.1568, 0.9538], ["O", 0.0875, 0.4914, 0.8246], ["O", 0.9943, 0.5415, 0.64], ["Ta", 0.7322, 0.8303, 0.7868], ["Ta", 0.3894, 0.8238, 0.9357], ["O", 0.3383, 0.5707, 0.7361], ["Ta", 0.7146, 0.4159, 0.9164], ["O", 0.3205, 0.6182, 0.8628], ["Ta", 0.3339, 0.325, 0.6645], ["Ta", 0.2807, 0.9981, 0.7229], ["O", 0.0291, 0.499, 0.961], ["O", 0.7658, 0.1708, 0.7236], ["O", 0.3787, 0.9738, 0.9125], ["O", 0.5798, 0.1004, 0.7743], ["Zr", 0.4349, 0.7717, 0.7411], ["O", 0.1333, 0.8271, 0.9612], ["Ta", 0.0528, 0.5304, 0.9227], ["Ta", 0.2164, 0.663, 0.8396], ["O", 0.5356, 0.2623, 0.9081], ["Ta", 0.851, 0.4943, 0.667], ["O", 0.0841, 0.9112, 0.7391], ["Ta", 0.1535, 0.9453, 0.8516], ["Ta", 0.2968, 0.4415, 0.8846], ["O", 0.2185, 0.703, 0.9146], ["Ta", 0.3243, 0.8431, 0.659], ["O", 0.723, 0.4738, 0.8723], ["O", 0.5847, 0.8857, 0.7115], ["O", 0.7113, 0.7239, 0.8625], ["O", 0.1815, 0.8456, 0.6403], ["O", 0.5074, 0.119, 0.824], ["O", 0.8159, 0.8547, 0.7008], ["O", 0.0084, 0.0009, 0.962], ["O", 0.6791, 0.5657, 0.9189], ["O", 0.7272, 0.393, 0.7024], ["O", 0.2658, 0.2704, 0.9065], ["Ta", 0.6407, 0.5394, 0.8477], ["O", 0.6991, 0.3747, 0.9561], ["O", 0.4835, 0.122, 0.7192], ["O", 0.166, 0.2164, 0.7482], ["O", 0.4818, 0.9892, 0.6428], ["O", 0.4592, 0.4553, 0.8597], ["O", 0.8449, 0.7062, 0.9643], ["O", 0.1264, 0.9906, 0.9162], ["O", 0.9833, 0.9305, 0.8586], ["Zr", 0.3822, 0.9818, 0.7909], ["O", 0.5133, 0.5399, 0.9637], ["O", 0.3096, 0.0825, 0.7638], ["O", 0.9338, 0.1219, 0.6935], ["O", 0.9207, 0.1307, 0.8529], ["O", 0.8708, 0.3922, 0.9079], ["O", 0.1984, 0.346, 0.6918], ["O", 0.4403, 0.5732, 0.9099], ["O", 0.457, 0.4757, 0.6421], ["O", 0.656, 0.4156, 0.815], ["O", 0.5564, 0.8134, 0.7746], ["Ta", 0.8043, 0.9298, 0.8603], ["O", 0.1997, 0.9889, 0.8132], ["O", 0.7084, 0.3668, 0.6436], ["Zr", 0.3265, 0.3851, 0.731], ["Ta", 0.5976, 0.6619, 0.9345], ["O", 0.3245, 0.6888, 0.6434], ["O", 0.4439, 0.3806, 0.6976], ["O", 0.3317, 0.1828, 0.6422], ["O", 0.163, 0.3183, 0.6413], ["Ta", 0.3471, 0.1187, 0.9132], ["Ta", 0.8383, 0.8052, 0.6616], ["O", 0.8839, 0.2025, 0.6417], ["O", 0.9817, 0.9524, 0.6429], ["O", 0.1794, 0.343, 0.8523]]}, "definitions": "The barrier for holes is the channel's valence edge less the insulator's, and that for electrons is the insulator's conduction edge less the channel's. By our own rule, the glass's valence edge passes over one filled level for every 20 anions, which in oxides usually puts it 0.2 to 0.7 eV under the highest, and with nitrogen can put it further. Its conduction edge passes over up to as many empty levels that are spread over fewer than ten atoms.", "run_times": ["r²SCAN and HSE06 on the channel's crystal (4 atoms): 11 s on 16 vCPUs (Intel Xeon).", "melt, quench and vibrations of the glass with PET-MAD, 6 runs (102 atoms): 1,715 to 2,335 s each on 4 vCPUs (AMD EPYC).", "r²SCAN relaxation of the glass in the DFT code, 6 runs (102 atoms): 155 to 706 s each on 16 vCPUs (AMD EPYC, Intel Xeon).", "levels of the glass in the DFT code, once with HSE06 and twice with dielectric-dependent PBE0, 6 runs (102 atoms): 249 to 494 s each on 16 vCPUs (AMD EPYC, Intel Xeon).", "melt and quench of the insulator on the channel with PET-MAD, 10 runs (279 atoms): 646 to 1,707 s each on 16 vCPUs (AMD EPYC, Intel Xeon).", "r²SCAN relaxation of the stack in the DFT code, 10 runs (369 atoms): 388 to 2,560 s each on 16 vCPUs (AMD EPYC, Intel Xeon)."]}